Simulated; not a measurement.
{"formula": "TlBiTe2", "space_group": "R-3m", "property": "point defect", "of": {"defect": "Tl vacancy"}, "method": {"name": "r²SCAN+rVV10 supercell at one k-point, searched from several starting structures in PBEsol, corrected for its size, and set against HSE06's band edges", "program": "VASP 6.6.1, with our DFT code for the band edges and the permittivity, and pydefect 0.10.1 for the correction"}, "notes": ["Charges from +1 to −1 were calculated, in a supercell of 48 atoms whose images lie 12.2 Å apart. There, at one mean-value k-point, away from Γ, VASP relaxed eight defect structures with PBEsol, and then, with r²SCAN+rVV10, the best at each charge that the defect held. A relaxation stops, often at its first step in the second functional, once it is predicted to gain under 4 meV more in the first or 8 meV in the second, and that gain is counted. One that runs out of steps may have up to 50 meV left. The size correction (after Kumagai and Oba) uses a static permittivity of 65 to 114 by axis.", "The remaining notes are on the crystal's structure and ground state.", "Without spin–orbit coupling, the gap in r²SCAN+rVV10 of a compound of Pb, Bi or Po can be far wider than the real one, as it is in PbTe and Bi₂Te₃.", "With spin–orbit coupling a gap in r²SCAN+rVV10 is usually too narrow, so it needn't be nearer the real one than the gap without."], "caution": "Some of these results are doubtful; see the notes after them.", "structure": {"cell": {"a": 4.522, "c": 23.504}, "sites": [["Tl", "3a", 0, 0, 0], ["Bi", "3b", 0, 0, 0.5], ["Te", "6c", 0, 0, 0.242]], "relaxed_in": "r²SCAN+rVV10", "starting_structure": "a calculated one from the Materials Project"}, "values": {"host_band_gap_eV": 0.67, "stable_charges": [0, -1], "transition_levels": [{"charges": "0/-1", "above_valence_band_eV": 0.0, "below_conduction_band_eV": 0.67, "kind": "shallow acceptor"}], "formation_energy_with_fermi_level_at_valence_band_top_eV": {"0": 0.34, "-1": 0.35}, "formation_energy_with_fermi_level_in_mid_gap_eV": 0.01, "growth_for_these_energies": {"favours_the_defect": "most", "chemical_potentials_from_elements_at_0_K_eV": {"Tl": -0.71}, "in_equilibrium_with": ["elemental Te", "solid Bi₂Te₃ from the Materials Project"]}, "opposite_growth": {"chemical_potentials_from_elements_at_0_K_eV": {"Tl": -0.27}, "in_equilibrium_with": ["elemental Bi", "solid Tl₉BiTe₆ from the Materials Project"], "adds_to_formation_energy_eV": 0.44}}, "ground_state": {"method": "r²SCAN+rVV10", "program": "our DFT code", "energy_above_hull_meV_per_atom": 0, "magnetic_order": "none"}, "notes_on_the_results": {"notes": ["Aligned by the mean electrostatic potential, HSE06's valence-band top lies 0.10 eV below r²SCAN+rVV10's, and its conduction-band bottom 0.02 eV above r²SCAN+rVV10's, whose gap is 0.55 eV with the supercell's settings. Spin–orbit coupling is left out, and may narrow that gap by up to about 1 eV. Unless it is said below, a deep level stays put while those edges move, so its depth changes by that edge's shift.", "The level (0/−1) is shallow: no deeper state of its hole was found by a search that began in PBEsol, and a hydrogen-like model with a calculated band mass of 0.16 free-electron masses binds it by under 0.01 eV.", "At a charge of −1, its 6 nearest Te (at first 3.38 Å away) move about 0.05 Å inwards.", "With the Fermi level at the valence-band top, the formation energy is 1.18 eV at a charge of +1. By these runs that charge is never stable, and in a larger cell the defect may not keep it.", "With the Fermi level less than 0.32 eV below the conduction-band bottom its energy is below zero, so it would form until it had pushed the Fermi level back."], "on_the_method": {"known_error": "This sort of defect wasn't checked systematically, but donors' levels deeper than 0.1 eV were 0.4 eV from measured ones on average, and anion vacancies' 0.6 eV; formation energies were 0.5 eV off for Schottky and Frenkel pairs, nearly all in halides, and a like calculation of neutral oxygen vacancies was 0.8 eV off."}}, "run_times": {"this_property": ["Our DFT code, r²SCAN single point, 2 runs (4 atoms): 7 s (64 k-points) and 10 s (256 k-points) on 4 vCPUs (AMD EPYC).", "Our DFT code, r²SCAN single point with band energies, 3 runs (4 atoms, 196 k-points): from 5 s (bands at 11 k-points) to 15 s (bands at 98 k-points) on 4 vCPUs (AMD EPYC), summing to 27 s.", "Our DFT code, HSE06 single point with band energies (4 atoms, 108 k-points, bands at 2 k-points): 33 s on 16 vCPUs (AMD EPYC).", "Our DFT code, r²SCAN single point with band energies (4 atoms, 196 k-points, bands at 4 k-points): 8 s on 4 vCPUs (Intel Xeon 6975P-C).", "Our DFT code, r²SCAN DFPT Γ-point phonons, permittivity and Born charges with their ground state (4 atoms, 256 k-points, further k-points of its own for the field's response): 3.3 min on 4 vCPUs (Intel Xeon Platinum 8175M).", "pydefect, finite-size charge corrections, 7 runs: 2 to 3 s each on 4 vCPUs, summing to 16 s.", "Its runs, timed or not, include those on the perfect crystal, and any on an element, but not those behind its hull of competing phases."]}}